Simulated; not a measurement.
{"step": "Si2H6* → 2 SiH3*", "covered_by": "Br*, 12 in the cell, or 7.9 a nm²", "face": "TaSi₂(10-12)", "about": "Part of a network of reactions for the thermal atomic layer deposition of TaSi2 on itself. The slab was cut from the crystal at rev-vdW-DF2's lattice (a = 4.800, c = 6.586 Å), and is 7.6 Å thick, with its lowest 52% of atoms held and Si outermost. In rev-vdW-DF2 it had the lowest surface energy of 24 endings of 6 low-index faces that aren't polar, each in its smallest cell, at chemical potentials midway between those of the film's equilibria with its two neighbouring solids. In rev-vdW-DF2's tests of this slab with Cl, CO and an adatom, a finer k-mesh than the energies' moved an energy of adsorption by up to 0.009 eV (0.6%), a wider cell (where the site was the same) by 0.01 eV (0.7%), and more held layers by 0.06 eV (3.8%), where the percentages are of those energies' mean size.", "method": "Plane-wave PAW DFT in our DFT code. rev-vdW-DF2 made the structures and vibrations, from starts that learned potentials proposed, and r²SCAN+rVV10, optB88-vdW and RPBE are single points on those structures. optB88-vdW is close kin to rev-vdW-DF2, so their agreement shows little. RPBE has no dispersion, so it binds large fragments too weakly, to the slab and to each other. A star marks what is adsorbed. Energies are electronic, with no zero-point energy unless they say so. PET-MAD ran with D3 dispersion. The slab is Ta27Si60, with its lowest 45 atoms held, in a cell of 1.53 nm² by 27.5 Å, with a dipole correction. Its k-mesh is 2×2 shifted for structures and 3×3 shifted for energies, which are extrapolated from a Gaussian smearing of 0.2 eV. Each energy had a search for lower electronic states. rev-vdW-DF2's also tested for a magnet, and the other methods have spin only where it found one. In a bond or a structure the slab's atoms are marked (s) and the layer's (l), and z is from the slab's highest atom under the layer alone. Atoms count as bonded within 1.22 times the sum of their covalent radii plus 0.1 Å, and hollows of different stacking aren't told apart. Wavenumbers are with the slab held still, so by the reduced mass the stretch of a bond to one of its atoms is too low, by up to about half where that atom is much the lighter. The layer is held still too, so the stretch of a heavy atom's bond to one of its light atoms can be several times too low. The layer's copies are spectators, and whatever the equation names is added to them. Every structure has that same count, which stay whole on the slab but are arranged anew, and its energy is taken against the layer alone, as its own search arranged it, which needn't be the lowest way. What is added can squeeze the spectators into the rest of a small cell, which can cost more than on a wide face at this coverage. Only a metal atom that is added, bare or in a complex, may bond to spectators, and not if one of its ligands is their like. Any other bond to one counts as another species, and so as another step. Whether such a layer would form, or last at a process's temperature, isn't tested here. Each reactant and product is at its lowest found, in a cell of its own with the whole layer. But Si2H6* was sought by landing the free molecule, so a lower form may lie behind a barrier. A path may pass through such a form, and the values still count from the given one.", "the_layer_alone_in_rev-vdW-DF2": {"copies_by_their_bonds": {"Br to 1 Si and 1 Ta": 6, "Br to 1 Si": 5, "Br to 1 Ta": 1}, "it_rebuilds_the_face": "It moves atoms of the slab by up to about 1.4 Å."}, "search": "The learned potential PET-MAD began 36 scans and 80 guesses with the bonds half made, tried tops in 64 further arrangements of the spectators, and refined the lowest.", "known_errors": ["Against 15 barriers of small molecules on Ru, Rh, Ir and NiAl, derived from measurements (three are those of functionals that match molecular beams, one of them RPBE), the mean absolute error was 0.41 eV (46% of the mean size) in rev-vdW-DF2, 0.50 (55%) in r²SCAN+rVV10, 0.35 (39%) in optB88-vdW and 0.16 (18%) in RPBE. On average rev-vdW-DF2 put the 7 from the gas 0.56 eV (77%) too low, the 5 splittings on the surface 0.29 eV (31%) too low and the 3 recombinations 0.28 eV (22%) too high. In rev-vdW-DF2, 29 differences between them of over 0.2 eV (0.87 on average) were 58% off, and 86% had the right sign. So rev-vdW-DF2 missed our pass mark (0.2 eV and 25%, with differences under 50% off and 85% right in sign). RPBE met it. Trends between faces are barely tested. No measured case had a halogen, a precursor or a large ligand, or was on Mo or a silicide.", "That check is of clean faces. Among spectators only two values were checked, water's binding among O on Ru and CO's barrier to burning among O on Rh (with 0.44 of a layer, against the measured 0.5), and the mean absolute error was 0.18 eV (20% of the mean size) in rev-vdW-DF2, 0.33 (37%) in r²SCAN+rVV10, 0.18 (21%) in optB88-vdW and 0.27 (30%) in RPBE. These are too few for a pass.", "A lower arrangement may exist. A fragment that is no step's reactant has seldom had such a start.", "Of 161 random states and tops on covered faces, a search twice as long from another seed found one lower by over 0.1 eV for 29 (18%), by 1.12 eV at most, and only a higher one for 25. It found one for 1 of the 2 that had none.", "In 14 random cases with no spin in the narrower cells, VASP's r²SCAN+rVV10 gave the saddles' heights over their two ends within 0.008 eV of this program's on average (1.0% of their mean size), and 0.04 eV at worst."], "outcome": "Its barrier is unknown, which doesn't show that the step is slow. DFT converged no saddle on the lowest proposed path, and gave no sound estimate of its top.", "reaction_energy_eV": {"covered": {"r²SCAN+rVV10": 1.47, "optB88-vdW": 1.47, "RPBE": 2.39, "signs": "agree"}, "clean": {"rev-vdW-DF2": -0.48, "r²SCAN+rVV10": -0.48, "optB88-vdW": -0.61, "RPBE": -0.42}}, "notes": ["On the clean face's lowest proposed path DFT found no saddle, as it only falls towards the products, so there is no top to compare.", "Si2H6* is bound differently on the clean face (Si to 1 Si and 2 Ta; H to 1 Ta; Si to 1 Si and 1 Ta; H to 1 Si), so the two faces' values are of unlike states."], "doubts": ["Some of these results are doubtful; see the notes after them."], "notes_on_the_results": {"doubts": ["Si2H6*, with the layer, moves an atom of the slab by about 1.35 Å, so it doesn't simply lie on the face as that was cut.", "On PET-MAD 15 of 112 starts of Si2H6* broke up, so it may split where it reaches the slab, as most of those starts put it in a ready hole in the layer. Its state is only the lowest that stayed whole.", "On PET-MAD 13 of 40 starts of Si2H6* on the clean face broke up, so it may split as it lands. Its state is only the lowest that stayed whole.", "SiH3*, with the layer, moves an atom of the slab by about 1.19 Å, so it doesn't simply lie on the face as that was cut.", "In rev-vdW-DF2 3 of 4 starts of SiH3* didn't stay as they were. The lowest of those moved an atom of the surface by 2.0 Å, 0.61 eV below the given state, which may be short-lived."]}, "run_times": ["a search for a fragment's layers with the learned potential PET-MAD (109 atoms): 3,110 s on 16 vCPUs (AMD EPYC).", "anneals by molecular dynamics, and relaxations with a learned potential, and not DFT (99 atoms): 97 s on one shared H100.", "relaxations with a learned potential, and not DFT (99 atoms): 2 s on one shared H100.", "rev-vdW-DF2 relaxation of a slab in our DFT code, 4 runs (99 atoms): 123 to 161 s each on 16 vCPUs (AMD EPYC).", "rev-vdW-DF2 single point on a slab in our DFT code, with a search for lower electronic states, 3 runs (99 atoms): 35 to 465 s each on 16 vCPUs (AMD EPYC).", "a search for a fragment's poses with the learned potential PET-MAD (95 atoms): 487 s on 16 vCPUs (AMD EPYC).", "a search for a step's saddles with the learned potential PET-MAD, 2 runs (95 to 107 atoms): 981 to 3,935 s each on 16 vCPUs (AMD EPYC, Intel Xeon).", "a search for a fragment's poses among spectators with the learned potential PET-MAD (107 atoms): 854 s on 16 vCPUs (AMD EPYC).", "rev-vdW-DF2 search for a saddle and its ends in our DFT code, with the learned potential PET-MAD choosing the steps (107 atoms): 6,267 s on 16 vCPUs (Intel Xeon).", "r²SCAN+rVV10 single point on a slab in our DFT code, with a search for lower electronic states (99 atoms): 790 s on 16 vCPUs (Intel Xeon).", "optB88-vdW single point on a slab in our DFT code, with a search for lower electronic states (99 atoms): 145 s on 16 vCPUs (Intel Xeon).", "RPBE single point on a slab in our DFT code, with a search for lower electronic states (99 atoms): 66 s on 16 vCPUs (AMD EPYC).", "rev-vdW-DF2 relaxation of a held top in our DFT code, with the learned potential PET-MAD choosing the steps (107 atoms): 543 s on 16 vCPUs (AMD EPYC)."]}